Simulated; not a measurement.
{"formula": "Ge2ON2", "space_group": "Cmc2_1", "property": "point defect", "of": {"defect": "C on N's site"}, "method": {"name": "r²SCAN supercell at one k-point, searched from several starting structures in PBEsol, corrected for its size, and set against HSE06's band edges", "program": "VASP 6.6.1, with our DFT code for the band edges and the permittivity, and pydefect 0.10.1 for the correction", "known_error": "Twenty-four acceptors' levels were 0.26 eV from measured ones on average, and mostly too deep; formation energies were 0.5 eV off for Schottky and Frenkel pairs, nearly all in halides, and a like calculation of neutral oxygen vacancies was 0.8 eV off."}, "notes": ["Charges from +1 to −1 were calculated, in a supercell of 60 atoms whose images lie 9.8 Å apart. There, at one mean-value k-point, away from Γ, VASP relaxed nine defect structures with PBEsol, and then, with r²SCAN, the best at each charge that the defect held. A relaxation stops, often at its first step in the second functional, once it is predicted to gain under 4 meV more in the first or 8 meV in the second, and that gain is counted. One that runs out of steps may have up to 50 meV left. The size correction (after Kumagai and Oba) uses a static permittivity of 6.6 to 7.6 by axis.", "The remaining notes are on the crystal's structure and ground state.", "The gap in r²SCAN is typically 20 to 30% too narrow, by our tests."], "caution": "Some of these results are doubtful; see the notes after them.", "structure": {"cell": {"a": 9.33, "b": 5.775, "c": 5.124}, "sites": [["Ge", "8b", 0.1751, 0.1542, 0], ["O", "4a", 0, 0.2404, 0.0817], ["N", "8b", 0.2083, 0.1283, 0.6508]], "relaxed_in": "r²SCAN", "starting_structure": "a measured one from the Crystallography Open Database"}, "values": {"host_band_gap_eV": 4.43, "stable_charges": [0, -1], "further_charges_may_be_stable": true, "transition_levels": [{"charges": "0/-1", "above_valence_band_eV": 2.53, "below_conduction_band_eV": 1.9}], "formation_energy_with_fermi_level_at_valence_band_top_eV": {"0": 2.5, "-1": 5.03}, "formation_energy_with_fermi_level_in_mid_gap_eV": 2.5, "growth_for_these_energies": {"chemical_potentials_from_elements_at_0_K_eV": {"C": 0.0, "N": -0.29}, "in_equilibrium_with": ["elemental C", "elemental Ge", "solid Ge₃N₄ from the Materials Project"]}, "unpaired_electrons": {"0": 1, "-1": 0}, "capture_of_a_carrier": {"charge_before": -1, "captures": "hole", "zero_phonon_line_eV": 2.53, "relaxation_energy_eV": 0.8, "mean_phonon_energy_meV": 61, "huang_rhys_factor": 13.2, "classical_barrier_to_nonradiative_capture_eV": 0.93, "emission_peak_if_radiative_eV": 1.73, "emission_width_at_300_K_eV": 0.57}}, "ground_state": {"method": "r²SCAN", "program": "our DFT code", "energy_above_hull_meV_per_atom": 4, "magnetic_order": "none"}, "notes_on_the_results": {"notes": ["Aligned by the mean electrostatic potential, HSE06's valence-band top lies 0.64 eV below r²SCAN's, and its conduction-band bottom 0.34 eV above r²SCAN's, whose gap is 3.45 eV with the supercell's settings. Unless it is said below, a deep level stays put while those edges move, so its depth changes by that edge's shift.", "At a charge of −1, it has 3 Ge at 1.85 Å, where N had 3 Ge at 1.83 Å. At a charge of 0, with one unpaired electron and 76% of the atoms' spin on one C, it has 3 Ge at 1.90 Å, where N had 3 Ge at 1.83 Å. At a charge of +1, it has 3 Ge at 1.94 Å, where N had 3 Ge at 1.83 Å.", "By these energies the crystal can't form from N₂ and O₂ at 1000 K and 1 bar (−1.03 eV for N and −1.10 eV for O), so, of the growths that its competing phases allow, the one that needs the least of those gases is taken, whether or not it is the best. These energies put the crystal 4 meV per atom above its competing phases of other formulas, which is within the functional's error, so it is taken as level with them, which narrows the chemical potentials' range or fixes them.", "At a charge of −1 the defect can capture a hole from the valence-band top, which frees 2.53 eV. The atoms then move, by 2.0 amu^½ Å in mass-weighted distance, and give 0.80 eV to phonons, so the emission peaks at 1.73 eV. Of that relaxation, 0.25 eV is the correction for the cell's size, mostly for the ions' polarisation beyond it. The motion and its forces are only those within the cell. By the forces that set off that motion, the phonons' mean energy is 61 meV, and so the Huang–Rhys factor is 13. That makes the band 0.52 eV wide at half its height in the cold, and 0.57 eV at 300 K. The two states' parabolas cross 0.93 eV up, which is the classical barrier to capture without light. Any error in HSE06's gap passes into these energies. Stiff modes rule the phonons' mean energy, so the Huang–Rhys factor is a lower bound. The hole is taken from its band's edge, though by this method it first traps itself in this crystal, by 0.40 eV, which would lower the zero-phonon line by as much. In our tests in GaN, this method's emission peaks were 0.15 to 0.9 eV too low.", "At a charge of +1, but for the move of the valence-band top to HSE06's, holes are bound hardly more deeply than in the perfect crystal, if at all, and may lie on the host. So that charge isn't counted. Whether a charge more positive than 0 is stable isn't known, since that turns on an energy that this method can't give.", "These numbers aren't settled, and are only for information. With the Fermi level at the valence-band top, the formation energy came out at 2.38 eV at a charge of +1. Counted from the valence-band top, the runs put the level (+1/0) at 0.12 eV.", "Only the nearest neighbours are listed, so longer bonds may be left out. HSE06 often makes so wide a gap too narrow, by a few tenths of an eV or, in the widest, by over 2 eV, so levels may lie further from one edge or both than is given, and one just inside the true gap may be missed. The edges' error also passes into the formation energies of charged states, and of those with a shallow or localised carrier.", "The remaining notes are on the crystal's structure and ground state.", "Only estimates put some other structures of this formula higher, so one may still be lower. They rest partly on a stored DFT result in VASP's r²SCAN, shifted by a fit to the scale of our DFT code's r²SCAN, and partly on structures that a learned potential relaxed, and DFT didn't."]}, "run_times": {"this_property": ["Our DFT code, r²SCAN single point (10 atoms, 72 k-points): 11 s on 4 vCPUs (AMD EPYC).", "Our DFT code, HSE06 single point with band energies (10 atoms, 48 k-points, bands at 2 k-points): 41 s on 16 vCPUs (AMD EPYC).", "Our DFT code, r²SCAN single point with band energies (10 atoms, 180 k-points, bands at 4 k-points): 15 s on 4 vCPUs (AMD EPYC).", "Our DFT code, r²SCAN DFPT Γ-point phonons, permittivity and Born charges with their ground state (10 atoms, 72 k-points, further k-points of its own for the field's response): 11 s on 16 vCPUs (AMD EPYC).", "pydefect, finite-size charge corrections, 9 runs: 2 to 3 s each on 4 vCPUs, summing to 19 s.", "Its runs, timed or not, include those on the perfect crystal, and any on an element, but not those behind its hull of competing phases."]}}